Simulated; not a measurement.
{"title": "A matched pair for the selective deposition of Ru: RuO₄, with Hacac as the inhibitor, on Ru(0001) and on SiOCH", "precursor": "RuO₄ [ruthenium tetroxide]", "inhibitor": "Hacac [acetylacetone (enol)]", "co-reactant": "H₂ [hydrogen]", "series": ["Selective deposition: each precursor, after Hacac [acetylacetone (enol)], on two surfaces. The first is bare Ru(0001), and the second is methylated amorphous SiO₂ (a model of SiOCH), with 2.8 Si–CH₃ and 1.4 OH per nm²", "Selective deposition: RuO₄ [ruthenium tetroxide], after each inhibitor, on two surfaces. The first is bare Ru(0001), and the second is methylated amorphous SiO₂ (a model of SiOCH), with 2.8 Si–CH₃ and 1.4 OH per nm²"], "method": "Plane-wave PAW DFT, on periodic slabs. Learned potentials quenched any glass and proposed the poses and paths, and r²SCAN+rVV10 refined the lowest, so it gives the structures, bond lengths and charges. The other functionals' energies are single points on those structures, with hybrids only where the slab has a gap. A lower pose or path may exist, and only a few sorts of first reaction were searched. On a layer those were up to three sorts at what is left of the surface, and one attack on the inhibitor.", "known_errors": "Such calculations failed our test of whether they predict a measured selectivity. A kinetic rule, which we fixed beforehand, turned their energies into a call of growth on one surface, on the other, or with no selectivity. It was right for 22 of 50 published cases (44%), where always saying “no selectivity” is right for 25. Of the 25 selective cases it got 6 and had 3 backwards, and it called 9 of the other 25 selective. Where all the functionals agreed it was right for 19 of 38. On 24 further cases it got 11, as does that same guess. This tests the slabs, the energies and that rule together, and says nothing of any one energy's accuracy. The simpler comparisons of rates that are given here weren't tested themselves, and neither they nor the methods' agreement should be read as a forecast of whether or where a film grows. Each surface is one small, ideal patch, which is taken to stay as it is. A rate is that of the most reactive site that was found, however scarce, so a face with few such sites can seem as reactive as one with many. Steps, grain boundaries, dirt, later reactions, the precursor's decomposition in the gas and the growth of nuclei are left out, so a ratio of first steps' rates isn't a film's selectivity. This method's transition states missed our check against measurements: r²SCAN+rVV10 put 18 of 19, mostly of small molecules on silicon and metals, lower against the gas than experiments do, and was off by 0.38 eV on average (76% of their mean size, or 3.7 decades in a rate at 250 °C), and rev-vdW-DF2 by 0.30 eV (59%). A second check judged r²SCAN+rVV10's mean errors by pass marks that we fixed beforehand. Its measurements are mostly of small molecules, and its desorptions mostly of weakly bound ones, near 200 K. The 55 free-energy barriers to desorption from metals were 22% off, mostly too high, which passes, but is no better than guessing one value for all (rev-vdW-DF2 was 30% off, mostly too low, and misses). Without Au and Ag r²SCAN+rVV10's error is 32%, which would miss. The 31 on bare oxides and graphite were 18% off, which passes (rev-vdW-DF2 was 29% off, and misses). The 20 prefactors of desorption were 1.5 decades off, mostly too high, which only just passes, but is no better than guessing one value for all. The 16 free-energy barriers to a first reaction on metals were 26% off, mostly too low, which misses (rev-vdW-DF2 was 26% off, mostly too low, and misses). The 14 free-energy barriers to a layer's decomposition on metals were 51% off, mostly too high, which misses, and is no better than guessing one value for all (rev-vdW-DF2 was 50% off, and misses). The worst was four times too high, in a perfect layer that left its fragments no free site, and 3 more layers gave no value. The 10 chances that a precursor reacts at a collision were 4.2 decades off, too high in 8, which misses, and is no better than guessing one value for all (rev-vdW-DF2 was 4.0 decades off, too high in 8, and misses). About half of those references are our estimates from the dose that saturates a face, whereas the calculation is for its best site. The 12 chances that H₂ or CH₄ reacts at a collision with a metal were 1.6 decades off, too high in 12, which passes (rev-vdW-DF2 was 1.0 decades off, too high in 10, and passes). The 43 full layers' densities were 27% off, which misses. On metals the outcome was right for 42 of 43 molecules that react on heating, and 18 of 27 that leave whole, which misses. Another 5 of its slowest cases hadn't ended. No rate was checked for a precursor of Mo, Ru or Hf, on a native oxide, or for any precursor on a layer. The SiOCH slab may not be in its lowest form. ", "definitions": "Energies are electronic ones, in eV, with no zero-point term. A binding energy, a top and a reaction energy count from the surface and the molecule apart, and are negative where they lie lower. A reaction's top is its highest saddle, or what stands in for one, and its products may lie higher still. Its barrier is that top above the whole molecule's bound state, as it's given. No barrier was searched between that state and the gas or a path's start, so the desorption barrier is taken as the binding's size. A reaction's values are those of the site where its path was followed, and its product may lie lower at another. A table of the fastest reaction's rates takes each method's own fastest at each temperature. But on a layer each reaction's way in from the gas was followed too, and gives the top where it's the harder step. A layer's loss counts from the intact layer, with any co-reactant apart. It's that of one of the better-held molecules, so a weaker one may go sooner, and the last ones later. A method that has no value for it is given r²SCAN+rVV10's in the fates. Those and the uptakes are a freshly dosed layer's, before any co-reactant. A star marks what is bound to the surface, and ·H a molecule or ligand that has taken up a hydrogen.", "rates": {"about": "Rates are by transition-state theory, from each named method's energies on r²SCAN+rVV10's structures, with a value for each temperature. The spread is the range of the methods' logarithms. rev-vdW-DF2 and optB88-vdW are close kin, so their agreement shows little. Gases are ideal, with their translation, rigid rotation, symmetry number and spin. Calculated vibrations are r²SCAN+rVV10's harmonic ones, of the whole molecule and of the surface's light atoms that it engages. A small imaginary one counts as real, and any under 50 cm⁻¹ is raised to that. Vibrations from the clean face are r²SCAN+rVV10's harmonic ones for the same sort of state without the inhibitor, so they leave out any entropy that crowding takes. Estimated vibrations come from a rule of ours, which turns a gas's rigid motions into soft vibrations and is fitted to calculated ones, so their prefactors are only typical ones. On 919 calculated states, most of them outside that fit, it misses the free energy's thermal part by 12% on average (about 13-fold in a rate at 280 °C), and by far more with bulky ligands, so it's shifted to match a like calculated state where there is one. Every site is taken to cover 0.2 nm², to match the calculated one, to ignore its neighbours and to trap each molecule that strikes it while it's empty. Desorption follows from that by detailed balance. “At once” marks a constant over kT/h, about 10¹³ s⁻¹, where this theory fails and no spread is given. A reaction's rate is how fast an unreacted site is converted for good, if that were its only reaction. A product can fall back until its by-product leaves, or until a further step uses it up, which is assumed to take a second. Only the time that a site spends unreacted is counted, so a rate can exceed that step's. A reaction with no barrier, whose product lies below the bound molecule, is taken straight from the gas, with no wait as that molecule, so its rate is an upper limit. A layer's group that leaves as a molecule counts as lost only once it's in the gas. An H atom that splits off an arriving molecule on a metal is assumed not to return. The rate includes the wait for a molecule, so it can't exceed the collisions, and methods that all reach that limit may still differ on the barrier. Tunnelling, other conformers and a weakly bound molecule's free gliding are left out, so the spread isn't the whole error. These are single steps on an ideal face, and not rates of growth.", "celsius": [150, 250, 350], "pressures_Pa": {"precursor": 10, "inhibitor": 100, "co-reactant": 100}}, "surfaces": {"Ru(0001)": {"is": "bare Ru(0001)", "work_function_eV": {"r²SCAN+rVV10": 5.15}}, "SiOCH": {"is": "methylated amorphous SiO₂ (a model of SiOCH), with 2.8 Si–CH₃ and 1.4 OH per nm²", "note": "This is one patch of 1.5 nm² of one glass, whose sites differ from each other and from other patches'. It has strained small rings, and hollows about 5 Å deep. Its methyls are all on top, where a real low-k film also has them inside, and often pores.", "slab's_band_edges_from_the_vacuum_eV": {"r²SCAN+rVV10": {"highest_filled": -7.73, "lowest_empty": -1.43}, "HSE06-D3(BJ)": {"highest_filled": -8.57, "lowest_empty": -1.24}}}}, "precursor_on_the_clean_surfaces": {"Ru(0001)": {"cell": "1.01 nm², 64 atoms before the gas, 3×3 k-points and 540 eV", "doubts": ["Some of these results are doubtful; see the notes after them."], "whole_molecule": {"held_by": "9 bonds between its O and the face's Ru and 1 bond between its Ru and the face's Ru", "shortest_distances_Å": {"its O to the face's Ru": 2.13, "its Ru to the face's Ru": 2.78}, "its_most_stretched_bond": "Ru–O, by 17%", "bader_charge_of_the_bound_molecule_e": -1.9, "binding_energy_eV": {"r²SCAN+rVV10": -4.76, "rev-vdW-DF2": -4.09, "optB88-vdW": -4.15, "spread": "0.67 eV (14%)"}, "vibrations": "calculated", "desorption": {"log10_prefactor_per_second_at_250_C": 16.8, "log10_rate_constant_per_second": {"r²SCAN+rVV10": [-39.2, -28.5, -21.2], "rev-vdW-DF2": [-31.1, -21.9, -15.7], "optB88-vdW": [-31.9, -22.5, -16.2], "spread": [8.1, 6.6, 5.5]}}}, "fastest_reaction_by_r²SCAN+rVV10_at_250_C": {"equation": "RuO₄ → RuO₃* + O*", "doubts": ["Some of these results are doubtful; see the notes after them."], "sort": "scission of its Ru–O bond", "lengths_at_its_top_Å": {"Ru–O, parting": 2.31}, "bader_charge_of_the_gas's_atoms_at_its_end_e": -2.4, "barrier_eV": "Its top lies below the bound state that is given.", "top_eV": {"r²SCAN+rVV10": -5.26, "rev-vdW-DF2": -4.54, "optB88-vdW": -4.56, "spread": "0.72 eV (14%)"}, "reaction_energy_eV": {"r²SCAN+rVV10": -5.64, "rev-vdW-DF2": -4.83, "optB88-vdW": -4.86, "spread": "0.81 eV (14%)"}, "vibrations": "calculated", "notes_on_the_results": {"doubts": ["One of its bonds parts where no saddle was located, so its saddle is that of another stage.", "Its reaction energy is that of a lower form of the product, to which no way was calculated."]}}, "log10_rate_of_the_fastest_reaction_per_site_per_second": {"r²SCAN+rVV10": [4.3, 4.3, 4.2], "rev-vdW-DF2": [4.3, 4.3, 4.2], "optB88-vdW": [4.3, 4.3, 4.2], "spread": [0.0, 0.0, 0.0]}, "notes_on_the_results": {"doubts": ["The search for poses also met a reacted state (RuO₄ → RuO₂* + O* + O*) at about -6.7 eV in r²SCAN+rVV10, below the bound molecule and every product on the surface that is given. No path to it is given, so the molecule may be held more firmly than these values and rates suggest.", "One of its paths starts from a minimum at about -5.3 eV in r²SCAN+rVV10, which lies below the bound molecule but wasn't counted as whole. A molecule that settles there is held more firmly, and may face higher barriers, than is given."]}}, "SiOCH": {"cell": "1.45 nm², 109 atoms before the gas, 1×1 k-points and 540 eV", "doubts": ["Some of these results are doubtful; see the notes after them."], "whole_molecule": {"held_by": "1 hydrogen bond between its O and the face's H", "shortest_distances_Å": {"its O to the face's H": 2.04}, "bader_charge_of_the_bound_molecule_e": -0.03, "binding_energy_eV": {"r²SCAN+rVV10": -0.6, "rev-vdW-DF2": -0.48, "optB88-vdW": -0.69, "HSE06-D3(BJ)": -0.7, "ωB97M-V": -0.58, "spread": "0.22 eV (37%)"}, "vibrations": "calculated", "desorption": {"log10_prefactor_per_second_at_250_C": 15.4, "log10_rate_constant_per_second": {"r²SCAN+rVV10": [9.5, 10.7, 11.4], "rev-vdW-DF2": [11.0, 11.9, 12.5], "optB88-vdW": [8.5, 9.8, 10.7], "HSE06-D3(BJ)": [8.4, 9.8, 10.6], "ωB97M-V": [9.8, 10.9, 11.6], "spread": [2.6, 2.1, 1.9]}}}, "fastest_reaction_by_r²SCAN+rVV10_at_250_C": {"equation": "C–H* + RuO₄ → C–(RuO₄·H)*", "doubts": ["Some of these results are doubtful; see the notes after them."], "sort": "addition of the face's C–H to two of its oxo ligands", "lengths_at_its_top_Å": {"C–H, parting": 1.49, "H–O, forming": 1.12, "O–C, forming": 2.27}, "bader_charge_of_the_gas's_atoms_at_its_end_e": -1.21, "barrier_eV": {"r²SCAN+rVV10": 1.39, "rev-vdW-DF2": 1.3, "optB88-vdW": 1.37, "HSE06-D3(BJ)": 1.3, "ωB97M-V": 1.37, "spread": "0.09 eV (6%)"}, "top_eV": {"r²SCAN+rVV10": 0.78, "rev-vdW-DF2": 0.83, "optB88-vdW": 0.68, "HSE06-D3(BJ)": 0.6, "ωB97M-V": 0.79, "spread": "0.23 eV (29%)"}, "reaction_energy_eV": {"r²SCAN+rVV10": -1.36, "rev-vdW-DF2": -1.07, "optB88-vdW": -1.23, "HSE06-D3(BJ)": -2.16, "ωB97M-V": -2.54, "spread": "1.47 eV (108%)"}, "vibrations": "calculated", "log10_prefactor_per_second_at_250_C": 11.5, "notes_on_the_results": {"doubts": ["Its reaction energy is that of a lower form of the product, to which no way was calculated."]}}, "log10_rate_of_the_fastest_reaction_per_site_per_second": {"r²SCAN+rVV10": [-8.9, -7.2, -6.0], "rev-vdW-DF2": [-9.5, -7.7, -6.4], "optB88-vdW": [-7.7, -6.3, -5.2], "HSE06-D3(BJ)": [-6.7, -5.4, -4.5], "ωB97M-V": [-9.0, -7.3, -6.1], "spread": [2.8, 2.3, 1.9]}, "other_reactions": [{"equation": "O–H* + RuO₄ → O–RuO₃(OH)*", "r²SCAN+rVV10": {"top_eV": 0.74, "reaction_energy_eV": 0.54}, "notes_on_the_results": {"doubts": ["At 250 °C its product mostly falls back."]}}], "notes_on_the_results": {"doubts": ["The search for poses also met a reacted state at about -1.7 eV in r²SCAN+rVV10, below the bound molecule and every product on the surface that is given. No path to it is given, so the molecule may be held more firmly than these values and rates suggest."]}}}, "inhibitor_on_the_clean_surfaces": {"Ru(0001)": {"cell": "1.01 nm², 64 atoms before the gas, 3×3 k-points and 540 eV", "whole_molecule": {"held_by": "4 bonds between its C and the face's Ru, 2 bonds between its O and the face's Ru and 1 bond between its H and the face's Ru", "shortest_distances_Å": {"its C to the face's Ru": 2.18, "its O to the face's Ru": 2.11, "its H to the face's Ru": 1.83}, "its_most_stretched_bond": "C–H, by 9%", "bader_charge_of_the_bound_molecule_e": -0.6, "binding_energy_eV": {"r²SCAN+rVV10": -2.17, "rev-vdW-DF2": -1.67, "optB88-vdW": -1.52, "spread": "0.65 eV (30%)"}, "vibrations": "calculated", "desorption": {"log10_prefactor_per_second_at_250_C": 20.0, "log10_rate_constant_per_second": {"r²SCAN+rVV10": [-6.1, -1.1, 2.3], "rev-vdW-DF2": [-0.2, 3.7, 6.3], "optB88-vdW": [1.5, 5.1, 7.5], "spread": [7.6, 6.2, 5.2]}}}, "fastest_reaction_by_r²SCAN+rVV10_at_250_C": {"equation": "Hacac → C₅H₇O₂* + H*, by C–H scission", "doubts": ["Some of these results are doubtful; see the notes after them."], "sort": "scission of one of its C–H bonds", "lengths_at_its_top_Å": {"C–H, parting": 1.39}, "bader_charge_of_the_gas's_atoms_at_its_end_e": -1.01, "barrier_eV": {"r²SCAN+rVV10": 0.03, "rev-vdW-DF2": 0.03, "optB88-vdW": 0.06, "spread": "0.03 eV"}, "reaction_energy_eV": {"r²SCAN+rVV10": -3.0, "rev-vdW-DF2": -2.44, "optB88-vdW": -2.28, "spread": "0.72 eV (24%)"}, "vibrations": "calculated", "notes_on_the_results": {"doubts": ["Its reaction energy is that of a lower form of the product, to which no way was calculated."]}}, "log10_rate_of_the_fastest_reaction_per_site_per_second": {"r²SCAN+rVV10": [5.4, 5.4, 5.3], "rev-vdW-DF2": [5.4, 5.4, 5.3], "optB88-vdW": [5.4, 5.4, 5.3], "spread": [0.0, 0.0, 0.0]}, "other_reactions": [{"equation": "Hacac → acac* + H*, by O–H scission", "doubts": ["Some of these results are doubtful; see the notes after them."], "r²SCAN+rVV10": {"reaction_energy_eV": -2.68}, "notes_on_the_results": {"doubts": ["Its reaction energy is that of a lower form of the product, to which no way was calculated."]}}]}, "SiOCH": {"cell": "1.45 nm², 109 atoms before the gas, 1×1 k-points and 540 eV", "whole_molecule": {"held_by": "1 hydrogen bond between its O and the face's H", "shortest_distances_Å": {"its O to the face's H": 1.67}, "bader_charge_of_the_bound_molecule_e": 0.04, "binding_energy_eV": {"r²SCAN+rVV10": -0.84, "rev-vdW-DF2": -0.79, "optB88-vdW": -1.01, "HSE06-D3(BJ)": -0.89, "ωB97M-V": -0.87, "spread": "0.22 eV (26%)"}, "vibrations": "calculated", "desorption": {"log10_prefactor_per_second_at_250_C": 17.5, "log10_rate_constant_per_second": {"r²SCAN+rVV10": [8.8, 10.5, 11.6], "rev-vdW-DF2": [9.4, 11.0, 12.0], "optB88-vdW": [6.8, 8.9, 10.3], "HSE06-D3(BJ)": [8.2, 10.0, 11.2], "ωB97M-V": [8.5, 10.2, 11.4], "spread": [2.6, 2.1, 1.7]}}}, "fastest_reaction_by_r²SCAN+rVV10_at_250_C": {"equation": "OH* + Hacac → acac* + H₂O", "doubts": ["Its top is the highest structure on the lowest way through all that DFT's search calculated, and may be no true saddle.", "Some of these results are doubtful; see the notes after them."], "sort": "condensation of its O–H with the face's O–H group", "lengths_at_its_top_Å": {"O–H, parting": 2.33, "Si–O, parting": 2.37, "H–O, forming": 0.98, "Si–O, forming": 1.65}, "barrier_eV": {"r²SCAN+rVV10": 1.14, "rev-vdW-DF2": 1.24, "optB88-vdW": 1.19, "HSE06-D3(BJ)": 1.22, "ωB97M-V": 1.07, "spread": "0.17 eV (15%)"}, "reaction_energy_with_the_by_product_in_the_gas_eV": {"r²SCAN+rVV10": 0.31, "rev-vdW-DF2": 0.36, "optB88-vdW": 0.1, "HSE06-D3(BJ)": 0.22, "ωB97M-V": 0.09, "spread": "0.27 eV (87%)"}, "the_same_with_the_product_settled_to_a_lower_form_which_the_rates_do_not_use_eV": {"r²SCAN+rVV10": 0.0, "rev-vdW-DF2": 0.05, "optB88-vdW": -0.13, "HSE06-D3(BJ)": -0.03, "ωB97M-V": -0.12, "spread": "0.18 eV"}, "desorption_barrier_of_the_by_product_eV": {"r²SCAN+rVV10": 0.28, "rev-vdW-DF2": 0.21, "optB88-vdW": 0.26, "HSE06-D3(BJ)": 0.23, "ωB97M-V": 0.26, "spread": "0.07 eV (25%)"}, "vibrations": "calculated", "log10_prefactor_per_second_at_250_C": 11.7, "notes_on_the_results": {"doubts": ["An approximate top stands in for its transition state, so its rate is rough."]}}, "log10_rate_of_the_fastest_reaction_per_site_per_second": {"r²SCAN+rVV10": [-5.6, -4.7, -4.0], "rev-vdW-DF2": [-7.5, -6.2, -5.3], "optB88-vdW": [-4.3, -3.6, -3.1], "HSE06-D3(BJ)": [-6.1, -5.0, -4.3], "ωB97M-V": [-4.4, -3.7, -3.2], "spread": [3.2, 2.6, 2.2]}, "other_reactions": [{"equation": "Hacac → acac* + H*, by O–H scission, opening one of the face's Si–O bonds", "r²SCAN+rVV10": {"reaction_energy_eV": -1.02}, "notes_on_the_results": {"doubts": ["A path with a saddle 0.10 eV lower was passed over, for its poorer product or its other stages."]}}]}}, "inhibitor_layers": {"Ru(0001)": {"form": "a layer of C₅H₇O₂ from Hacac, held by C–Ru and O–Ru bonds (Hacac → C₅H₇O₂* + ½ H₂)", "molecules_in_the_cell": 4, "molecules_per_nm2": 2.5, "height_Å": 4.5, "bonds_to_the_face": {"C–Ru": {"for_each_molecule": 3.0, "mean_Å": 2.25}, "O–Ru": {"for_each_molecule": 1.8, "mean_Å": 2.17}}, "share_of_the_face_hidden_from_above": 0.89, "widest_opening_from_above_Å": 1.5, "widest_opening_with_one_missing_Å": 3.9, "energy_of_adding_the_first_eV": {"r²SCAN+rVV10": -2.35, "rev-vdW-DF2": -1.91, "optB88-vdW": -1.8, "spread": "0.55 eV (23%)"}}, "SiOCH": {"form": "a layer of C₅H₇O₂ from Hacac, held by O–Si bonds, in place of some of the face's OH (Hacac + OH* → C₅H₇O₂* + H₂O)", "doubts": ["Some of these results are doubtful; see the notes after them."], "molecules_in_the_cell": 1, "molecules_per_nm2": 0.7, "height_Å": 2.1, "bonds_to_the_face": {"O–Si": {"for_each_molecule": 2.0, "mean_Å": 1.8}}, "share_of_the_face_hidden_from_above": 0.25, "widest_opening_from_above_Å": 8.6, "face's_protons_left_in_the_cell": {"O–H": 1}, "energy_of_adding_the_first_eV": {"r²SCAN+rVV10": 0.0, "rev-vdW-DF2": 0.04, "optB88-vdW": -0.14, "HSE06-D3(BJ)": -0.03, "ωB97M-V": -0.12, "spread": "0.18 eV"}, "notes_on_the_results": {"doubts": ["By r²SCAN+rVV10 this form wouldn't be taken up in 100 s at 100 Pa and then stay for a second, between 100 and 300 °C, so the layer may not form.", "The layer that we call full hides 25% of the face, not counting the face's own groups, and has an opening 8.6 Å wide. Molecules in another form might fill that."]}}}, "precursor_on_a_full_layer": {"Ru(0001)": {"cell": "1.57 nm², with 156 atoms in the slab and its layer, 2×2 k-points and a cutoff of 540 eV", "not_searched": ["No further reaction was searched, since in the learned potential the precursor reacts freely with the face itself."], "whole_molecule": {"held_by": "bonding of its O to the face's Ru and hydrogen bonding of its O to an inhibitor's H", "shortest_distances_Å": {"its O to an inhibitor's H": 2.15, "its O to the face's Ru": 1.96}, "height_of_its_Ru_above_the_undisturbed_layer's_highest_heavy_atom_Å": -1.8, "bader_charge_of_the_bound_molecule_e": -1.06, "binding_energy_eV": {"r²SCAN+rVV10": -1.94, "rev-vdW-DF2": -1.41, "optB88-vdW": -1.56, "spread": "0.53 eV (27%)"}, "vibrations": "estimated", "desorption": {"log10_prefactor_per_second_at_250_C": 17.7, "log10_rate_constant_per_second": {"r²SCAN+rVV10": [-5.2, -0.8, 2.1], "rev-vdW-DF2": [1.1, 4.3, 6.5], "optB88-vdW": [-0.7, 2.9, 5.2], "spread": [6.3, 5.1, 4.4]}}}, "fastest_reaction_by_r²SCAN+rVV10_at_250_C": {"equation": "RuO₄ → RuO₃* + O*", "doubts": ["Some of these results are doubtful; see the notes after them."], "sort": "scission of its Ru–O bond", "lengths_at_its_top_Å": {"Ru–O, parting": 2.54}, "barrier_eV": "Its top lies below the bound state that is given.", "top_eV": {"r²SCAN+rVV10": -3.28, "rev-vdW-DF2": -2.77, "optB88-vdW": -3.14, "spread": "0.51 eV (16%)"}, "reaction_energy_eV": {"r²SCAN+rVV10": -4.32, "rev-vdW-DF2": -3.83, "optB88-vdW": -4.14, "spread": "0.49 eV (11%)"}, "vibrations": "from the clean face and estimated", "notes_on_the_results": {"doubts": ["The search moved inhibitors by up to 1.9 Å across the face, and the energies include that. No barrier to those moves was calculated, so the layer may block more than this shows."]}}, "log10_rate_of_the_fastest_reaction_per_site_per_second": {"r²SCAN+rVV10": [4.3, 4.3, 4.2], "rev-vdW-DF2": [4.3, 4.3, 4.2], "optB88-vdW": [4.3, 4.3, 4.2], "spread": [0.0, 0.0, 0.0]}}, "SiOCH": "It wasn't calculated, since this layer isn't shown to stay at any of these temperatures, by any of the methods."}, "precursor_on_a_layer_with_one_molecule_missing": {"Ru(0001)": {"cell": "1.57 nm², with 142 atoms in the slab and its layer, 2×2 k-points and a cutoff of 540 eV", "not_searched": ["No further reaction was searched, since in the learned potential the precursor reacts freely with the face itself."], "whole_molecule": {"held_by": "bonding of its O to the face's Ru and bonding of its Ru to the face's Ru", "shortest_distances_Å": {"its O to the face's Ru": 1.92}, "height_of_its_Ru_above_the_undisturbed_layer's_highest_heavy_atom_Å": -0.1, "bader_charge_of_the_bound_molecule_e": -1.86, "binding_energy_eV": {"r²SCAN+rVV10": -4.53, "rev-vdW-DF2": -3.9, "optB88-vdW": -4.12, "spread": "0.63 eV (14%)"}, "vibrations": "estimated", "desorption": {"log10_prefactor_per_second_at_250_C": 17.7, "log10_rate_constant_per_second": {"r²SCAN+rVV10": [-36.1, -25.8, -18.8], "rev-vdW-DF2": [-28.6, -19.7, -13.7], "optB88-vdW": [-31.2, -21.8, -15.5], "spread": [7.5, 6.1, 5.1]}}}, "fastest_reaction_by_r²SCAN+rVV10_at_250_C": {"equation": "RuO₄ → its products* (Ru–O parted)", "doubts": ["Some of these results are doubtful; see the notes after them."], "sort": "the reaction of a pose as DFT relaxed it", "reaction_energy_eV": {"r²SCAN+rVV10": -5.98, "rev-vdW-DF2": -5.2, "optB88-vdW": -5.23, "spread": "0.78 eV (13%)"}, "vibrations": "estimated", "notes_on_the_results": {"doubts": ["No barrier was found on the path to its product, so its rate is an upper limit.", "That nothing hinders its way from the gas is the learned potential's finding alone."]}}, "log10_rate_of_the_fastest_reaction_per_site_per_second": {"r²SCAN+rVV10": [4.3, 4.3, 4.2], "rev-vdW-DF2": [4.3, 4.3, 4.2], "optB88-vdW": [4.3, 4.3, 4.2], "spread": [0.0, 0.0, 0.0]}, "other_reactions": [{"equation": "RuO₄ → RuO₃* + O*, where the product has changes beyond this equation (1 more O parted from the Ru)", "doubts": ["Some of these results are doubtful; see the notes after them."], "r²SCAN+rVV10": {"top_eV": -5.17, "reaction_energy_eV": -6.22}, "notes_on_the_results": {"doubts": ["Other bonds changed too, or an inhibitor was pushed up, and the energies include that."]}}]}, "SiOCH": "It wasn't calculated, since this layer isn't shown to stay at any of these temperatures, by any of the methods."}, "comparison": {"about": "These are calculated steps on ideal slabs, and no forecast of whether or where a film grows, even where the methods agree. A rule that we built on such steps called 22 of 50 published cases of selective deposition rightly (44%), where always saying “no selectivity” gets 25. What follows comes from the same states as the rates above. The precursor's uptake is how often an empty site gains it for at least a second. Where the bound molecule stays that long, every collision is assumed to count, less any that a calculated saddle before that state turns back. Otherwise it's the collisions times the chance of its likeliest reaction that leaves its central atom there. It has a range where a product can fall back or carry that atom off, or where the whole molecule, if it ignored its neighbours, would fill most sites but leaves within a second, as the further step that uses that state up takes a second or no time. Where r²SCAN+rVV10 has a by-product leave within that second, its calculated exit is the further step, and gives no range. By our own criterion the inhibitor stays where a lone molecule takes the layer's form within 100 s at 100 Pa, and then can't return to the gas within a second. A form that loses an H to a metal, or an acidic one to a bare metallic nitride's N or a metal's adsorbed O (whose hop to the metal is assumed), stays instead unless it's over 0.2 eV uphill in free energy, with that H adsorbed or gone as H₂ at 0.1 Pa, and always where we lack the H's energy. The layer is then taken to be complete, unless heat removes one of its molecules, or takes one over the top of a scission on a metal (other than a β hydrogen's), within a second, which may only thin it, and the precursor then has no rate. Nor has it where a form that wouldn't last crosses such a top, or loses one of two fragments other than H, sooner than it returns to the gas. Otherwise, where no form stays the surface is taken to be clean, though a few molecules may still break there, and where only another form does, whose layer wasn't calculated, the precursor has no rate. A layer is full by our own cut-off on what a further molecule gains, and a missing molecule's site is as it was before the inhibitor came. Further bonds, cross-links and reactions of a molecule's leftover ligands are left out, and only a few sorts of loss were searched. A form that has given off a by-product is assumed not to return, though on a hydroxylated oxide it might, by taking a neighbouring OH's proton.", "the_inhibitor's_fate": {"Ru(0001)": {"note": "These leave out its decomposition, which has no calculated rate.", "r²SCAN+rVV10": ["stays unless it decomposes", "stays unless it decomposes", "stays unless it decomposes"], "rev-vdW-DF2": ["stays unless it decomposes", "stays unless it decomposes", "stays but may not fill its layer"], "optB88-vdW": ["stays unless it decomposes", "stays unless it decomposes", "stays but may not fill its layer"]}, "SiOCH": {"r²SCAN+rVV10": ["reacts too slowly to stay", "reacts too slowly to stay", "reacts too slowly to stay"], "rev-vdW-DF2": ["reacts too slowly to stay", "reacts too slowly to stay", "reacts too slowly to stay"], "optB88-vdW": ["reacts too slowly to stay", "reacts too slowly to stay", "reacts too slowly to stay"], "HSE06-D3(BJ)": ["reacts too slowly to stay", "reacts too slowly to stay", "reacts too slowly to stay"], "ωB97M-V": ["reacts too slowly to stay", "reacts too slowly to stay", "reacts too slowly to stay"]}}, "log10_of_the_precursor's_uptake_on_Ru(0001)_over_that_on_SiOCH": {"without the inhibitor": {"r²SCAN+rVV10": [13.2, 11.5, 10.2], "rev-vdW-DF2": [13.8, 11.9, 10.6], "optB88-vdW": [12.0, 10.5, 9.5], "spread": [1.8, 1.4, 1.1]}}, "at_250_C": {"the inhibitor": "By r²SCAN+rVV10, on Ru(0001) the inhibitor stays unless it decomposes, and on SiOCH it reacts too slowly to stay. On Ru(0001) no rate is given for the layer's loss by heat or H₂. On SiOCH the inhibitor would react in about 10^4.7 s, so a longer dose or a slightly lower barrier would leave some of it. On SiOCH the inhibitor's own barrier is rough, as its top is no saddle. The film's own surface is like Ru(0001), so in this model further doses of the inhibitor would fare on the film as they do there.", "without the inhibitor": "By r²SCAN+rVV10, on Ru(0001) the precursor binds by 4.8 eV and stays, and is assumed to be taken up at every collision, which is an upper limit, as any barrier on its way in is left out. On SiOCH the precursor is taken up by reacting (C–H* + RuO₄ → C–(RuO₄·H)*), at about 10^-7 s⁻¹. On SiOCH a reaction whose path wasn't found could be faster. Its calculated uptake is at least tenfold faster on Ru(0001) by all 3 methods."}}, "run_times": {"about": "Measured hours of all the calculations that this pair draws on, most of which other records share. A card is a GPU.", "programs": ["dft", "dft", "PET-MAD-S 1.6.0", "simple-dftd3 1.7"], "r²SCAN+rVV10": {"core_hours": 1229.69}, "rev-vdW-DF2": {"core_hours": 151.28}, "optB88-vdW": {"core_hours": 152.51}, "HSE06-D3(BJ)": {"core_hours": 3.75, "card_hours": 0.1}, "ωB97M-V": {"core_hours": 13.19, "card_hours": 0.23}, "searches, and other runs": {"core_hours": 460.67, "card_hours": 0.2}}}